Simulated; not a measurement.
{"formula": "Sc2RhCuGa4", "space_group": "Amm2", "property": "Bader charges", "method": {"name": "r²SCAN, with Bader's analysis of the density", "program": "our DFT code", "known_error": "In our tests on over 100 crystals, our DFT code's and VASP's mean charges of an element differed by 0.01 e in the median, and by about 0.3 e at most, in perchlorates, where our DFT code's match a calculation with all the electrons."}, "notes": ["Sites are numbered by element in the order of the structure's list, and are given only where an element's atoms differ by 0.05 e or more.", "A Bader charge is not an oxidation state: in a salt it's usually smaller, and in an alloy it also counts how the atoms share the space.", "Our own script averages the atoms' charges, and gives any maximum of the density on a bond between two like atoms of a non-metal or metalloid to those atoms.", "Electrons between the atoms, as in an electride, count as an atom's unless the density has a maximum there."], "values": {"mean_charges_e": {"Sc": 1.57, "Rh": -1.36, "Cu": -0.75, "Ga": -0.26}, "charges_of_unlike_sites_e": {"Sc1": 1.6, "Sc2": 1.54, "Ga1": -0.19, "Ga2": -0.32}, "mean_basin_volumes_Å3": {"Sc": 11.5, "Rh": 21.1, "Cu": 16.2, "Ga": 17.3}}, "structure": {"cell": {"a": 6.494, "b": 4.118, "c": 9.677}, "sites": [["Sc", "2a", 0, 0, 0], ["Sc", "2b", 0.5, 0, 0.1598], ["Rh", "2a", 0, 0, 0.2842], ["Cu", "2b", 0.5, 0, 0.8738], ["Ga", "4c", 0.2032, 0, 0.7106], ["Ga", "4c", 0.3043, 0, 0.4472]], "relaxed_in": "r²SCAN", "starting_structure": "a calculated one from the Open Quantum Materials Database"}, "ground_state": {"method": "r²SCAN", "program": "our DFT code", "energy_above_hull_meV_per_atom": 1, "magnetic_order": "none"}, "run_times": {"this_property": ["Our DFT code, r²SCAN single point with Bader charges (8 atoms, 750 k-points): 47 s on 4 vCPUs (AMD EPYC)."]}}